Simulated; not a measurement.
{"formula": "SrCu2Si", "space_group": "P6_3/mmc", "property": "band gap", "method": {"name": "HSE06, without phonons or spin–orbit coupling", "program": "dft", "known_error": "In our tests HSE06 closed several narrow gaps, of up to 0.3 eV, and an optical one of 0.75 eV. A zero can also be false where the real crystal has a lower symmetry."}, "values": {"band_gap_eV": 0.0}, "structure": {"cell": {"a": 4.126, "c": 10.596}, "sites": [["Sr", "2c", "1/3", "2/3", 0.25], ["Cu", "4f", "1/3", "2/3", 0.5353], ["Si", "2a", 0, 0, 0]], "relaxed_in": "r²SCAN", "starting_structure": "a calculated one from the Alexandria database"}, "ground_state": {"method": "r²SCAN", "program": "dft", "energy_above_hull_meV_per_atom": 4, "band_gap_eV": 0.0, "magnetic_order": "none"}, "run_times": {"this_property": ["HSE06 single point with band energies (8 atoms, 147 k-points, bands at 6 k-points): 27 s on 16 vCPUs (AMD EPYC)."]}}